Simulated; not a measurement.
{"formula": "C22H26CdN8O6", "space_group": "P-1", "property": "orbital make-up of the electronic states", "method": {"name": "r²SCAN+rVV10, with Löwdin's projections of the states", "program": "our DFT code", "known_error": "In our tests on 61 crystals, our DFT code and VASP agreed within 0.05 eV on a centre and 1 point on a share nine times in ten, but another choice of orbitals often changes a share by 10 to 60% of itself, and typically moves a centre by 0.1 eV, or by 0.3 for an early metal's d and 0.7 for a metal's p."}, "notes": ["Our DFT code projects the states on free atoms' orbitals, made orthogonal by Löwdin's method, and our own script averages over energy, so counts and shares are approximate.", "A shell's centre is the mean energy of the middle 80% of its filled states, over all its element's atoms, and its marks are the means around their 10% and 90% points. Its count includes its share of the bonds, so a formally empty shell has one too.", "In our tests against measurement (in arXiv:1505.05245 and arXiv:2007.11150), r²SCAN put the d states of Zn and Cd 1.6 to 3.2 eV too high.", "Energies are from the valence-band top, and states are counted down to −12 eV, or −17 for Cd 4d. A shell may have gaps between its marks, so its centre is a mean and needn't be a level. Weight in a distant band can pull a mark far out, and the centre too.", "The shares of the highest filled and the lowest empty state are means over any states that are degenerate with them. Those within 0.3 eV can differ, since a flatter band nearby can outweigh that state.", "The rest of the states lies in shells that aren't named, such as most elements' outer s, or in no orbital, as between the atoms. Most metals' empty p shells aren't projected on, so their neighbours' counts and shares take in part of that weight.", "The remaining notes are on the crystal's structure and ground state.", "In a crystal of molecules, the gap in r²SCAN+rVV10 was typically 35 to 45% narrower than by G₀W₀ in our tests."], "caution": "Some of these results are doubtful; see the notes after them.", "values": {"filled_shells": {"Cd 4d": {"electrons_per_atom": 10.0, "centre_eV": -6.47, "lower_mark_eV": -7.3, "upper_mark_eV": -5.1}, "C 2p": {"electrons_per_atom": 2.8, "centre_eV": -4.78, "lower_mark_eV": -9.2, "upper_mark_eV": -1.2}, "O 2p": {"electrons_per_atom": 4.5, "centre_eV": -3.48, "lower_mark_eV": -8.6, "upper_mark_eV": -0.9}, "N 2p": {"electrons_per_atom": 3.3, "centre_eV": -5.51, "lower_mark_eV": -9.8, "upper_mark_eV": -1.1}, "H 1s": {"electrons_per_atom": 0.7, "centre_eV": -5.59, "lower_mark_eV": -10.0, "upper_mark_eV": -2.7}}, "shares_within_0.3_eV_of_the_valence_band_top_percent": {"C 2p": 75, "N 2p": 17, "O 2p": 5, "H 1s": 1, "the rest": 1}, "shares_within_0.3_eV_of_the_conduction_band_bottom_percent": {"O 2p": 54, "N 2p": 37, "H 1s": 2, "C 2p": 2, "the rest": 5}, "shares_of_the_highest_filled_state_percent": {"C 2p": 80, "N 2p": 13, "O 2p": 4, "H 1s": 1, "the rest": 1}, "shares_of_the_lowest_empty_state_percent": {"O 2p": 54, "N 2p": 37, "H 1s": 2, "C 2p": 1, "the rest": 6}}, "structure": {"cell": {"a": 7.92, "b": 8.931, "c": 9.588, "alpha": 111.59, "beta": 112.72, "gamma": 93.4}, "sites": [["Cd", "1a", 0, 0, 0], ["C", "2i", 0.1057, 0.7357, 0.7119], ["C", "2i", 0.2359, 0.6182, 0.7005], ["C", "2i", 0.2512, 0.8566, 0.4593], ["C", "2i", 0.2683, 0.74, 0.9816], ["C", "2i", 0.2556, 0.7049, 0.3493], ["C", "2i", 0.3677, 0.8934, 0.1404], ["C", "2i", 0.3849, 0.6879, 0.8814], ["C", "2i", 0.4138, 0.6373, 0.3893], ["C", "2i", 0.4112, 0.9374, 0.6104], ["C", "2i", 0.43, 0.1301, 0.3471], ["C", "2i", 0.4279, 0.2822, 0.4586], ["O", "2i", 0.1307, 0.1182, 0.8626], ["O", "2i", 0.1481, 0.3756, 1.0134], ["O", "2i", 0.234, 0.3144, 0.8139], ["N", "2i", 0.0883, 0.7596, 0.8671], ["N", "2i", 0.1706, 0.2707, 0.8978], ["N", "2i", 0.2948, 0.0211, 0.1899], ["N", "2i", 0.4564, 0.087, 0.745], ["H", "2i", -0.016, 0.668, 0.8423], ["H", "2i", 0.033, 0.3098, 0.3939], ["H", "2i", 0.1692, 0.8551, 0.7259], ["H", "2i", 0.1298, 0.9096, 0.4277], ["H", "2i", 0.1356, 0.6373, 0.2287], ["H", "2i", 0.1616, 0.4927, 0.6634], ["H", "2i", 0.2348, 0.6397, 0.0135], ["H", "2i", 0.2943, 0.6162, 0.6139], ["H", "2i", 0.308, 0.3367, 0.4275], ["H", "2i", 0.3709, 0.1682, 0.7581], ["H", "2i", 0.4109, 0.5194, 0.2986], ["H", "2i", 0.4864, 0.796, 0.9095], ["H", "2i", 0.4606, 0.5975, 0.911]], "relaxed_in": "r²SCAN+rVV10", "starting_structure": "a measured one from the Crystallography Open Database"}, "ground_state": {"method": "r²SCAN+rVV10", "program": "our DFT code", "energy_above_hull_meV_per_atom": 274, "magnetic_order": "none"}, "notes_on_the_results": {"notes": ["What a shell has below the lowest energy that is counted, as in the 2s bands of N, O and F, is left out, so its count can be short. That limit may run through a band here, so the marks and centres of H 1s may depend on it.", "The remaining notes are on the crystal's structure and ground state.", "Its volume ends 7% smaller than in the measured structure from which it began. The calculation leaves out thermal and zero-point expansion."]}, "run_times": {"this_property": ["Our DFT code, r²SCAN+rVV10 single point with density of states (63 atoms, 36 k-points, 392-point k-mesh for the density of states): 2.1 min on 16 vCPUs (AMD EPYC)."]}}